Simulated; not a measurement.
{"formula": "C12H34B12N4", "space_group": "P-1", "property": "spin–orbit splittings at the band edges", "method": {"name": "r²SCAN with spin–orbit coupling", "program": "dft", "known_error": "In our tests on 11 semiconductors with no atom heavier than tellurium, r²SCAN's split-off energies were typically 5% under the measured ones (in Carrier and Wei, arXiv:cond-mat/0403409), while its gaps are usually too narrow, and its spin splittings have had only one test against measurement (Sakano et al., arXiv:1205.3005)."}, "notes": ["The bands, and so the gap, were made self-consistent with spin–orbit coupling, with no atom moved.", "The crystal has an inversion, which with time reversal keeps every level twofold, so no band's spins are split.", "Coordinates of k are in the reciprocal axes of the conventional cell.", "The remaining notes are on the crystal's structure and ground state.", "In a crystal of molecules, the gap in r²SCAN+rVV10 was typically 35 to 45% narrower than by G₀W₀ in our tests."], "structure": {"cell": {"a": 8.118, "b": 8.275, "c": 8.704, "alpha": 69.33, "beta": 83.43, "gamma": 68.15}, "sites": [["C", "2i", 0.0814, 0.2289, 0.0711], ["C", "2i", 0.0778, 0.204, 0.7947], ["C", "2i", 0.145, 0.1078, 0.5483], ["C", "2i", 0.2334, 0.2688, 0.1173], ["C", "2i", 0.2637, 0.9607, 0.9761], ["C", "2i", 0.2807, 0.9271, 0.832], ["H", "2i", 0.0231, 0.6633, 0.2626], ["H", "2i", 0.032, 0.6457, 0.9829], ["H", "2i", 0.021, 0.2207, 0.5002], ["H", "2i", 0.0348, 0.1411, 0.1786], ["H", "2i", 0.1458, -0.0199, 0.5382], ["H", "2i", 0.1612, 0.4694, 0.4782], ["H", "2i", 0.188, 0.3446, 0.2037], ["H", "2i", 0.2152, 0.8392, 0.3407], ["H", "2i", 0.2225, 0.6425, 0.7091], ["H", "2i", 0.2574, 0.1402, 0.4829], ["H", "2i", 0.2855, 0.3504, 0.0092], ["H", "2i", 0.3301, 0.8771, 0.0933], ["H", "2i", 0.3412, 0.1401, 0.1776], ["H", "2i", 0.3634, 0.809, 0.7983], ["H", "2i", 0.3894, 0.5481, 0.1769], ["H", "2i", 0.4093, 0.229, 0.7746], ["H", "2i", 0.508, 0.1716, 0.4477], ["B", "2i", 0.3021, 0.4822, 0.4865], ["B", "2i", 0.3333, 0.6976, 0.4072], ["B", "2i", 0.3384, 0.5834, 0.6227], ["B", "2i", 0.4353, 0.5278, 0.3109], ["B", "2i", 0.4453, 0.3424, 0.6607], ["B", "2i", 0.5047, 0.3083, 0.4684], ["N", "2i", 0.1359, 0.1335, 0.9502], ["N", "2i", 0.1636, 0.0804, 0.721]], "relaxed_in": "r²SCAN+rVV10", "starting_structure": "a measured one from the Crystallography Open Database"}, "values": {"r²SCAN_gap_without_the_coupling_eV": 4.91, "r²SCAN_gap_with_the_coupling_eV": 4.91, "valence_top_at": "near k = (0.46, 0.4, 0.33)", "conduction_bottom_at": "zone-boundary point k = (0.5, 0.5, 0)", "valence_spin_splitting_meV": 0, "valence_spin_splitting_coefficient_α_eV_Å": 0, "conduction_spin_splitting_meV": 0, "conduction_spin_splitting_coefficient_α_eV_Å": 0}, "ground_state": {"method": "r²SCAN+rVV10", "program": "dft", "energy_above_hull_meV_per_atom": 226, "magnetic_order": "none"}, "notes_on_the_results": {"notes": ["Without the coupling, neither edge is a threefold level that lies clear of the other bands, so no split-off energy is given.", "The remaining notes are on the crystal's structure and ground state.", "Its volume ends 8% smaller than in the measured structure from which it began. The calculation leaves out thermal and zero-point expansion."]}, "run_times": {"this_property": ["r²SCAN single point, 2 runs (62 atoms): 5 s (3×3×3 k-mesh) and 13 s (80 k-points) on 16 vCPUs (AMD EPYC).", "r²SCAN single point with band energies, 2 runs (62 atoms, 3×3×3 k-mesh): 16 s (bands at 107 k-points) and 23 s (bands at 90 k-points) on 16 vCPUs (AMD EPYC).", "r²SCAN+SOC single point with band energies (62 atoms, 3×3×3 k-mesh, with a search for the band edges over many further k-points): 22 s on 16 vCPUs (AMD EPYC).", "Together these used 21 vCPU-minutes."]}}